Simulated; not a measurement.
{"subject": "A step of wet etching: the Si–Si bond of Si(SiH₃)F₂–SiH₃, attacked in water by H₂O₂, as an oxidant, with 4 further water molecules", "context": "The cluster is a free molecule that stands for one site of silicon, with no lattice to hold it. The etchant is met in peroxide baths. Clusters and etchants are crossed systematically, so this needn't be a workable etch, and one step's rate isn't a film's etch rate.", "cluster_smiles": "F[Si:1](F)([SiH3])[SiH3:2]", "etchant_smiles": "[OH:3][OH:4]", "numbered_atoms": "1 is the centre, 2 leaves it, and 3 or an atom like it attacks, and parts from 4. Protons on N, O, S and halogens are free to move, so the names are of the starting forms.", "total_charge": 0, "method": {"search": "A learned potential (OrbMol-v2), with a correction for the solvent that we fitted to DFT, searched at random for the complexes, intermediates and saddles, with protons passing directly or by way of the other molecules. It kept only paths on which the named etchant breaks the named bond, though a water may bind the centre too, and which leave the cluster's other bonds whole. So an attack by another of the molecules, on another bond or on a capping group may be faster. Most of that search ran on a quicker network that we taught to copy the potential, which then refined the lowest. All structures are closed shells, so no path by way of radicals, or of the solid's own electrons and holes, was searched.", "structures_and_vibrations": "B3LYP-D4 in PySCF, in a C-PCM continuum of water with SMD's radii (but at least 2 Å for metals), then converged the lowest candidates, followed each saddle downhill to both its ends by relaxations in short steps, and gave the vibrations, by differences of its forces. Its basis is def2-SVP on H to F, and def2-TZVP on heavier atoms without the main groups' f functions, with diffuse functions on N, chalcogens and halogens. Every structure, vibration and energy here is from DFT or beyond. ", "energies": "Final energies are single points by PySCF, in the def2-TZVPD basis with density fitting, in SMD's continuum of water at 25 °C, with SMD18's radii for Br and I and at least 2 Å for each metal. Elements past Kr have def2's scalar-relativistic core potentials, and there is no other relativity, no spin–orbit coupling and no counterpoise correction. The second continuum is C-PCM, with 1.2 times the van der Waals radii (1.32 Å for H, and at least 2.4 Å for metals) and no surface tensions. The values in a vacuum are on the same structures. There most ions with two or more negative charges don't bind their last electrons, which only the basis holds in. CCSD(T) is a composite estimate of its basis limit in a vacuum, with ωB97M-V's solvation energy added: Hartree–Fock in quadruple zeta, MP2's correlation extrapolated from triple and quadruple zeta (both by PySCF), and Psi4's DLPNO-CCSD(T) less its local MP2 in triple zeta, with its normal cut-offs, but for a tight one on pairs and looser ones on triples. The bases are jun-cc-pV(n+d)Z for H, B to F and Al to Cl, cc-pwCVnZ for the d block, and aug-cc-pwCVnZ less its highest diffuse shell for the heavier p block, with core potentials from Cu on. The d block's outer cores and the heavier p block's d shells are correlated, and other cores are frozen. On 14 small reactions of ours, the local approximation was 0.014 eV (0.6% of their mean size) from canonical CCSD(T) on average, and at most 0.04 eV (3%), and bound every complex a little too weakly.", "charges_and_bond_orders": "Charges, Wiberg's bond orders (both in intrinsic atomic orbitals) and frontier levels are ωB97M-V's in SMD. Atoms are numbered by their lines in that point's own structure, and angles are in degrees.", "free_energies": "A free energy adds to each method's energy the zero-point and thermal terms of a rigid rotor and harmonic oscillator, with Grimme's free-rotor entropy for soft modes, at 1 mol/L. Each state is the lowest arrangement that was found for it, with no symmetry number or entropy of conformers, so values are for one bond. Changes of conformer and of hydrogen bonds, the moves of protons away from an intermediate's centre or within the reactants' and products' complexes, and a metal's uptake of water are all taken to be fast.", "barriers_and_rates": "The barrier is the largest rise in free energy along the path, from the separate reactants, their complex, or any intermediate that is reached before that rise's top. B3LYP-D4, with estimated thermal terms, judges which minima off the path are so reached. But where such a minimum seemed deep enough to raise the barrier, and its way in lay within about 30 kJ/mol of that top, ωB97M-V at 25 °C settles it for all methods. Every method's barrier is along the path that is lowest by ωB97M-V, which needn't be its own lowest. Rates are Eyring's, with no tunnelling or recrossing. The continuum is that of pure water at 25 °C at every temperature, which is a rough stand-in for a hot or concentrated bath, and its own entropy is counted in the energy. Bringing molecules together costs a gas's entropy here, so a barrier from the separate reactants probably grows too fast with temperature, by roughly 15 kJ/mol in 100 K, and these rates give no reliable activation energy."}, "known_errors": "These calculations missed their check against measurements, in every method. On 31 measured rates of molecules in water, ωB97M-V's barriers are 13 kJ/mol (17%) off on average, which is over a hundredfold in rate. It orders 49 of 53 clearly different pairs of molecules' rates rightly, but its differences are about as far off as the measured ones are large. Against 19 etch rates of Si, Ge and their compounds, each taken as one site's barrier, it's 27 kJ/mol (30%) off, and orders only 16 of 21 clear pairs rightly, so it doesn't predict selectivities. Its 22 activation energies are 30 kJ/mol (51%) too low on average. No molecule tested an oxidation, fluoride's attack on Si, or any bond of Si or Ge but Si–O, and nothing tested HfO₂, ZrO₂, a low-k film or any III–V compound but AlN. For Si–Si and Si–H bonds, ωB97M-V's barriers are 4 kJ/mol (5%) off on average against five etch rates of silicon, in baths with no oxidant. In our oxidations by peroxides, ωB97M-V is on average 14 kJ/mol (about 12% of the barrier) above CCSD(T) at 100 highest saddles whose O–O is over 1.7 Å, by up to 49, but on average level with it at 292 shorter ones. So a barrier with a long O–O is probably too high, and its choice between two mechanisms with unlike O–O lengths is unreliable. The products' complex is the lowest oxidised form that was found, which may lie further steps beyond the last saddle. In our own tests, three new searches in place of the one, with an earlier and less thorough way of following them up, moved 102 barriers by 4 kJ/mol (6%) on average, 13 of them by over 10, and by at most 26. Converging and vibrating the structures again in a triple-zeta basis on every atom moved 21 smaller cases' barriers by 1.2 kJ/mol (1.4%) on average, and by at most 4. The forces leave out the grid's response. Adding it, on a finer grid, moved 34 structures' free energies by 0.3 kJ/mol on average (0.4% of a typical barrier), and by at most 3.", "separate_reactants": {"about": "The zero of every level is the cluster alone at 1 mol/L, and the etchant together with its waters at 1 mol/L, each in the continuum.", "cluster": {"centre": "Si2", "centre's_charge": 1.17, "centre's_neighbours": [{"atoms": "Si2–Si5", "group": "SiH₃, which leaves", "length_ang": 2.356, "bond_order": 0.94, "charge": 0.35}, {"atoms": "Si2–F1", "group": "F", "length_ang": 1.63, "bond_order": 0.62, "charge": -0.58, "hydrogen_bonds_accepted": 0, "angle_from_the_leaving_atom": 108}, {"atoms": "Si2–F3", "group": "F", "length_ang": 1.63, "bond_order": 0.62, "charge": -0.58, "hydrogen_bonds_accepted": 0, "angle_from_the_leaving_atom": 108}, {"atoms": "Si2–Si4", "group": "SiH₃", "length_ang": 2.356, "bond_order": 0.94, "charge": 0.35, "angle_from_the_leaving_atom": 120}], "highest_filled_eV": -9.652, "lowest_empty_eV": 0.825}, "etchant_with_its_waters": {"molecules": "H₂O₂ + 4 H₂O", "highest_filled_eV": -10.653}}, "mechanism": "oxidation in several steps", "lowest_path_found": [{"point": "the reactants' complex", "molecules": "Si₃H₆F₂ + H₂O₂ + 4 H₂O", "free_energy_at_25_C_kJ_per_mol": {"ωB97M-V": 23.7, "PBE0-D3(BJ)": 28.1, "r²SCAN-D4": 24.3, "LC-ωPBE-D3(BJ)": 27.0, "ωB97M-V in C-PCM": 27.7}, "energy_without_thermal_terms_by_ωB97M-V_kJ_per_mol": -29.5, "centre": "Si2", "centre's_charge": 1.15, "centre's_neighbours": [{"atoms": "Si2–Si5", "group": "SiH₃, which leaves", "length_ang": 2.355, "bond_order": 0.94, "charge": 0.35}, {"atoms": "Si2–F1", "group": "F", "length_ang": 1.632, "bond_order": 0.61, "charge": -0.59, "hydrogen_bonds_accepted": 0, "angle_from_the_leaving_atom": 111}, {"atoms": "Si2–F3", "group": "F", "length_ang": 1.643, "bond_order": 0.59, "charge": -0.6, "hydrogen_bonds_accepted": 0, "angle_from_the_leaving_atom": 106}, {"atoms": "Si2–Si4", "group": "SiH₃", "length_ang": 2.355, "bond_order": 0.94, "charge": 0.35, "angle_from_the_leaving_atom": 121}]}, {"point": "saddle 1", "what": "Between the two ends of its descents, Si2–O7 forms and H19 moves from O7 to O11.", "unstable_mode_per_cm": "435i", "that_mode_mostly_changes": ["O7–H19", "O11–H19"], "free_energy_at_25_C_kJ_per_mol": {"ωB97M-V": 34.8, "PBE0-D3(BJ)": 34.4, "r²SCAN-D4": 23.2, "LC-ωPBE-D3(BJ)": 34.1, "ωB97M-V in C-PCM": 43.2}, "energy_without_thermal_terms_by_ωB97M-V_kJ_per_mol": -17.0, "centre": "Si2", "centre's_charge": 1.16, "centre's_neighbours": [{"atoms": "Si2–Si5", "group": "SiH₃, which leaves", "length_ang": 2.363, "bond_order": 0.91, "charge": 0.31}, {"atoms": "Si2–F1", "group": "F", "length_ang": 1.653, "bond_order": 0.59, "charge": -0.6, "hydrogen_bonds_accepted": 0, "angle_from_the_leaving_atom": 117}, {"atoms": "Si2–F3", "group": "F", "length_ang": 1.716, "bond_order": 0.48, "charge": -0.65, "hydrogen_bonds_accepted": 0, "angle_from_the_leaving_atom": 91}, {"atoms": "Si2–Si4", "group": "SiH₃", "length_ang": 2.355, "bond_order": 0.92, "charge": 0.33, "angle_from_the_leaving_atom": 126}, {"atoms": "Si2–O7", "group": "O(O)", "length_ang": 1.961, "bond_order": 0.37, "charge": -0.44, "hydrogen_bonds_accepted": 2, "angle_from_the_leaving_atom": 87}], "other_changing_bonds": [{"atoms": "O7–H19", "length_ang": 1.241, "bond_order": 0.39}, {"atoms": "O11–H19", "length_ang": 1.177, "bond_order": 0.45}]}, {"point": "intermediate 1", "what": "an adduct", "molecules": "Si₃H₇O₂F₂⁻ + H₃O⁺ + 3 H₂O", "free_energy_at_25_C_kJ_per_mol": {"ωB97M-V": 32.7, "PBE0-D3(BJ)": 33.9, "r²SCAN-D4": 22.4, "LC-ωPBE-D3(BJ)": 35.1, "ωB97M-V in C-PCM": 41.1}, "energy_without_thermal_terms_by_ωB97M-V_kJ_per_mol": -23.4, "centre": "Si2", "centre's_charge": 1.17, "centre's_neighbours": [{"atoms": "Si2–Si5", "group": "SiH₃, which leaves", "length_ang": 2.365, "bond_order": 0.9, "charge": 0.31}, {"atoms": "Si2–F1", "group": "F", "length_ang": 1.679, "bond_order": 0.55, "charge": -0.59, "hydrogen_bonds_accepted": 1, "angle_from_the_leaving_atom": 119}, {"atoms": "Si2–F3", "group": "F", "length_ang": 1.737, "bond_order": 0.46, "charge": -0.66, "hydrogen_bonds_accepted": 0, "angle_from_the_leaving_atom": 89}, {"atoms": "Si2–Si4", "group": "SiH₃", "length_ang": 2.356, "bond_order": 0.91, "charge": 0.32, "angle_from_the_leaving_atom": 127}, {"atoms": "Si2–O7", "group": "O(O)", "length_ang": 1.837, "bond_order": 0.48, "charge": -0.52, "hydrogen_bonds_accepted": 1, "angle_from_the_leaving_atom": 87}]}, {"point": "saddle 2", "what": "Between the two ends of its descents, Si5–O6 forms, Si2–Si5 breaks, O6–O7 breaks and H18 moves from O11 to O7.", "unstable_mode_per_cm": "356i", "that_mode_mostly_changes": ["O6–O7", "Si5–O6"], "free_energy_at_25_C_kJ_per_mol": {"ωB97M-V": 58.9, "PBE0-D3(BJ)": 45.7, "r²SCAN-D4": 14.3, "LC-ωPBE-D3(BJ)": 73.7, "ωB97M-V in C-PCM": 66.4}, "energy_without_thermal_terms_by_ωB97M-V_kJ_per_mol": 6.5, "centre": "Si2", "centre's_charge": 1.28, "centre's_neighbours": [{"atoms": "Si2–Si5", "group": "SiH₃, which leaves", "length_ang": 2.454, "bond_order": 0.7, "charge": 0.26}, {"atoms": "Si2–F1", "group": "F", "length_ang": 1.67, "bond_order": 0.54, "charge": -0.58, "hydrogen_bonds_accepted": 1, "angle_from_the_leaving_atom": 92}, {"atoms": "Si2–F3", "group": "F", "length_ang": 1.712, "bond_order": 0.48, "charge": -0.62, "hydrogen_bonds_accepted": 0, "angle_from_the_leaving_atom": 168}, {"atoms": "Si2–Si4", "group": "SiH₃", "length_ang": 2.367, "bond_order": 0.88, "charge": 0.29, "angle_from_the_leaving_atom": 98}, {"atoms": "Si2–O6", "group": "O(O)", "length_ang": 1.707, "bond_order": 0.67, "charge": -0.55, "hydrogen_bonds_accepted": 1, "angle_from_the_leaving_atom": 77}], "other_changing_bonds": [{"atoms": "Si5–O6", "length_ang": 2.647, "bond_order": 0.12}, {"atoms": "O6–O7", "length_ang": 1.594, "bond_order": 0.83}, {"atoms": "O11–H18", "length_ang": 1.021, "bond_order": 0.67}]}, {"point": "the products' complex", "molecules": "Si₃H₈O₂F₂ + 4 H₂O", "free_energy_at_25_C_kJ_per_mol": {"ωB97M-V": -523.4, "PBE0-D3(BJ)": -497.0, "r²SCAN-D4": -515.2, "LC-ωPBE-D3(BJ)": -513.8, "ωB97M-V in C-PCM": -523.0}, "energy_without_thermal_terms_by_ωB97M-V_kJ_per_mol": -587.3, "centre": "Si2", "centre's_charge": 1.59, "centre's_neighbours": [{"atoms": "Si2–Si5", "group": "SiH₃(O), which leaves", "length_ang": 3.031, "bond_order": 0, "charge": 1.01}, {"atoms": "Si2–F1", "group": "F", "length_ang": 1.709, "bond_order": 0.5, "charge": -0.63, "hydrogen_bonds_accepted": 0}, {"atoms": "Si2–F3", "group": "F", "length_ang": 1.639, "bond_order": 0.6, "charge": -0.59, "hydrogen_bonds_accepted": 0}, {"atoms": "Si2–Si4", "group": "SiH₃", "length_ang": 2.344, "bond_order": 0.9, "charge": 0.31}, {"atoms": "Si2–O6", "group": "OH₂", "length_ang": 1.906, "bond_order": 0.4, "charge": -0.73, "hydrogen_bonds_accepted": 0}, {"atoms": "Si2–O7", "group": "O(Si)", "length_ang": 1.67, "bond_order": 0.68, "charge": -1.0, "hydrogen_bonds_accepted": 1}], "imaginary_modes_counted_as_real_per_cm": ["9i"]}], "barrier": {"at_25_C_kJ_per_mol": {"ωB97M-V": 58.9, "PBE0-D3(BJ)": 45.7, "r²SCAN-D4": 24.3, "LC-ωPBE-D3(BJ)": 73.7, "ωB97M-V in C-PCM": 66.4}, "range_over_the_methods_kJ_per_mol": 49.4, "that_range_as_percent_of_ωB97M-V's_barrier": 84, "by_ωB97M-V_it_runs": "from the separate reactants to saddle 2", "its_parts_by_ωB97M-V_kJ_per_mol": {"energy_in_a_vacuum": 8.7, "the_continuum": -2.2, "zero_point_energy": -0.4, "thermal_enthalpy": -0.7, "minus_T_times_entropy": 53.5}, "the_same_rise_by_the_structures'_B3LYP-D4_kJ_per_mol": 49.4}, "rates": [{"celsius": 25, "barrier_by_ωB97M-V_kJ_per_mol": 58.9, "log10_of_the_rate_per_second_with_1_mol_per_L_of_etchant": {"ωB97M-V": 2.5, "PBE0-D3(BJ)": 4.8, "r²SCAN-D4": 8.5, "LC-ωPBE-D3(BJ)": -0.1, "ωB97M-V in C-PCM": 1.2}, "log10_of_the_dilute_rate_constant_from_the_separate_reactants_by_ωB97M-V_L_per_mol_s": 2.5}, {"celsius": 80, "barrier_by_ωB97M-V_kJ_per_mol": 69.2, "log10_of_the_rate_per_second_with_1_mol_per_L_of_etchant": {"ωB97M-V": 2.6, "PBE0-D3(BJ)": 4.6, "r²SCAN-D4": 7.9, "LC-ωPBE-D3(BJ)": 0.4, "ωB97M-V in C-PCM": 1.5}}], "other_minima": [{"point": "intermediate 2", "what": "an adduct", "molecules": "Si₃H₈OF₂ + H₂O₂ + 3 H₂O", "free_energy_at_25_C_kJ_per_mol": {"ωB97M-V": 31.3, "PBE0-D3(BJ)": 35.2, "r²SCAN-D4": 31.6, "LC-ωPBE-D3(BJ)": 33.3, "ωB97M-V in C-PCM": 36.7}, "energy_without_thermal_terms_by_ωB97M-V_kJ_per_mol": -29.0, "centre": "Si2", "centre's_charge": 1.14, "centre's_neighbours": [{"atoms": "Si2–Si5", "group": "SiH₃, which leaves", "length_ang": 2.354, "bond_order": 0.93, "charge": 0.33}, {"atoms": "Si2–F1", "group": "F", "length_ang": 1.661, "bond_order": 0.57, "charge": -0.58, "hydrogen_bonds_accepted": 1, "angle_from_the_leaving_atom": 116}, {"atoms": "Si2–F3", "group": "F", "length_ang": 1.704, "bond_order": 0.5, "charge": -0.64, "hydrogen_bonds_accepted": 0, "angle_from_the_leaving_atom": 93}, {"atoms": "Si2–Si4", "group": "SiH₃", "length_ang": 2.349, "bond_order": 0.94, "charge": 0.35, "angle_from_the_leaving_atom": 126}, {"atoms": "Si2–O11", "group": "OH₂", "length_ang": 2.06, "bond_order": 0.33, "charge": -0.74, "hydrogen_bonds_accepted": 0, "angle_from_the_leaving_atom": 88}]}], "net_reaction": {"about": "That bond's reaction with the neutral reagent, between separate molecules in the continuum with no explicit water, each at 1 mol/L but for water, which is pure. The path's own products may differ from these, as by taking up water. Against eight measured equilibria, ωB97M-V's net reactions are 28 kJ/mol (109%) too favourable for the four in which HF replaces a borate's OH, and 6 (47%) off on average for the rest.", "smiles": "F[Si](F)([SiH3])[SiH3] + OO >> F[Si](F)([SiH3])O[SiH3] + O", "free_energy_at_25_C_kJ_per_mol": {"ωB97M-V": -549.8, "PBE0-D3(BJ)": -523.6, "r²SCAN-D4": -539.0, "LC-ωPBE-D3(BJ)": -538.9, "CCSD(T)": -560.7, "ωB97M-V in C-PCM": -552.3}, "energy_without_thermal_terms_by_ωB97M-V_kJ_per_mol": -565.6}, "other_saddles_or_held_points": {"about": "These are the structures' own B3LYP-D4 energies, with no thermal terms, above the reactants' complex. None is on the paths above.", "list": [{"between": ["the reactants' complex", "intermediate 2"], "is_a_saddle": true, "energy_kJ_per_mol": 10.5, "changing_bonds_ang": ["Si–O 2.40"]}, {"between": ["intermediate 2", "an adduct"], "is_a_saddle": true, "energy_kJ_per_mol": 17.5, "changing_bonds_ang": ["O–H 1.17", "O–H 1.24"]}]}, "starts_in_the_search": 9054, "series": ["Si–SiH₃, with F or SiH₃ on the centre, in which what changes is the number of SiH₃ groups on the centre", "Si(SiH₃)–SiH₃, with H or F on the centre, in which what changes is the number of F groups on the centre", "Si(SiH₃)–SiH₃, with OH or F on the centre, in which what changes is the number of F groups on the centre", "MF₂ with two M′H₃ groups, one of which leaves, in which what changes is the elements M and M′", "Si(SiH₃)F₂–SiH₃ with each etchant"], "structures_ang": {"the separate cluster": ["F 0.910 0.989 1.767", "Si 0.670 0.075 0.439", "F 2.112 -0.649 0.212", "Si 0.292 1.518 -1.384", "Si -0.909 -1.588 0.980", "H 1.452 2.432 -1.536", "H -0.944 2.298 -1.127", "H 0.124 0.700 -2.611", "H -2.196 -0.929 1.316", "H -0.420 -2.374 2.141", "H -1.090 -2.474 -0.197"], "the reactants' complex": ["F 0.150 -1.394 2.419", "Si -0.990 -2.155 1.533", "F -1.457 -3.322 2.592", "Si -2.874 -0.773 1.240", "Si -0.005 -3.293 -0.278", "O -0.401 0.085 -1.358", "O -0.039 -0.122 0.020", "O -0.294 2.379 1.285", "O 2.865 2.264 -1.388", "O 0.146 2.760 -1.374", "O 2.568 -0.110 -0.089", "H -4.051 -1.386 1.911", "H -2.622 0.564 1.832", "H -3.168 -0.631 -0.206", "H -0.709 -2.923 -1.531", "H 1.431 -2.933 -0.388", "H -0.124 -4.761 -0.076", "H -0.284 1.067 -1.463", "H 0.973 -0.165 -0.010", "H -0.265 1.443 0.987", "H -1.188 2.495 1.643", "H 1.918 2.523 -1.476", "H 3.194 2.194 -2.297", "H -0.345 3.435 -1.868", "H -0.088 2.880 -0.421", "H 2.897 -0.839 -0.637", "H 2.761 0.718 -0.601"], "saddle 1": ["F -0.135 -3.014 -0.172", "Si -0.932 -1.931 0.789", "F -1.729 -3.193 1.636", "Si -2.931 -1.041 -0.082", "Si 0.157 -1.232 2.765", "O -0.273 -0.503 -1.553", "O 0.070 -0.527 -0.143", "O 2.831 1.576 -1.802", "O 0.168 2.159 -1.945", "O -0.402 2.169 0.707", "O 2.482 -0.451 -0.241", "H -4.040 -1.274 0.886", "H -2.866 0.422 -0.337", "H -3.318 -1.719 -1.351", "H 1.144 -0.133 2.599", "H -0.876 -0.772 3.733", "H 0.858 -2.396 3.374", "H -0.197 0.466 -1.766", "H 1.310 -0.531 -0.166", "H 3.317 2.305 -1.386", "H 1.905 1.905 -1.916", "H -0.314 2.721 -2.570", "H -0.121 2.422 -1.037", "H -1.335 2.274 0.950", "H -0.291 1.207 0.558", "H 2.830 -1.248 -0.675", "H 2.687 0.341 -0.854"], "intermediate 1": ["F -0.490 -2.407 -0.041", "Si -1.242 -1.327 1.001", "F -1.972 -2.671 1.824", "Si -3.324 -0.527 0.240", "Si -0.151 -0.739 3.014", "O -0.678 0.195 -1.194", "O -0.328 0.060 0.217", "O 2.498 1.934 -1.745", "O -0.104 2.847 -1.602", "O 2.173 -2.365 -0.942", "O 2.185 0.055 -0.031", "H -4.400 -0.849 1.221", "H -3.353 0.947 0.035", "H -3.727 -1.168 -1.045", "H 0.789 0.413 2.937", "H -1.179 -0.402 4.040", "H 0.615 -1.907 3.536", "H -0.574 1.170 -1.325", "H 1.160 0.090 0.147", "H 3.133 2.613 -1.469", "H 1.614 2.373 -1.729", "H -0.494 3.255 -2.392", "H -0.310 3.457 -0.875", "H 2.238 -2.456 -1.906", "H 1.229 -2.517 -0.732", "H 2.315 -0.861 -0.458", "H 2.379 0.787 -0.726"], "saddle 2": ["F -2.067 1.150 -0.288", "Si -1.636 -0.414 0.106", "F -1.918 -0.099 1.765", "Si -3.397 -1.994 0.046", "Si -0.755 -0.831 -2.145", "O 0.023 -0.708 0.381", "O 0.610 -0.648 1.862", "O -0.095 3.092 0.333", "O 3.555 1.106 -0.123", "O 2.557 -1.335 -0.703", "O 1.704 1.673 1.526", "H -3.695 -2.436 -1.343", "H -2.992 -3.199 0.824", "H -4.653 -1.466 0.647", "H -1.881 -0.554 -3.089", "H 0.385 0.023 -2.585", "H -0.362 -2.252 -2.370", "H 1.283 0.764 1.724", "H -0.218 -0.514 2.369", "H -0.459 3.791 0.899", "H -0.858 2.530 0.095", "H 3.267 0.196 -0.404", "H 3.533 1.648 -0.927", "H 0.989 2.242 1.067", "H 2.957 -2.048 -0.181", "H 1.660 -1.216 -0.327", "H 2.465 1.501 0.842"], "the products' complex": ["F -0.070 -1.453 2.918", "Si 0.076 -1.334 1.219", "F -1.230 -2.303 1.017", "Si 2.281 -2.129 1.280", "Si -0.178 1.451 2.389", "O 0.169 -1.360 -0.685", "O -0.288 0.295 1.194", "O -1.967 1.275 -0.848", "O -2.061 -1.159 -2.070", "O 0.069 2.527 -2.212", "O 1.718 0.405 -1.807", "H 3.091 -1.638 0.134", "H 2.252 -3.617 1.209", "H 2.966 -1.747 2.542", "H -1.268 1.296 3.379", "H -0.313 2.757 1.707", "H 1.138 1.365 3.063", "H 0.784 -0.675 -1.116", "H -1.419 0.927 -0.110", "H -2.692 1.766 -0.431", "H -2.266 -0.266 -1.702", "H -2.778 -1.736 -1.765", "H -0.695 -1.353 -1.206", "H -0.164 2.637 -3.146", "H -0.744 2.169 -1.782", "H 1.169 1.216 -1.973", "H 2.419 0.687 -1.199"], "intermediate 2": ["F -0.749 1.728 -0.409", "Si -1.560 0.519 -1.209", "F -2.861 1.557 -1.573", "Si -0.897 0.102 -3.423", "Si -2.892 -0.901 0.115", "O 2.751 0.940 1.720", "O 2.892 -0.414 2.186", "O 2.460 0.454 -1.006", "O 0.281 -1.374 1.851", "O 0.176 1.398 2.254", "O 0.064 -0.652 -0.720", "H 0.567 0.308 -3.592", "H -1.199 -1.316 -3.757", "H -1.611 0.969 -4.397", "H -3.171 -0.234 1.416", "H -4.193 -1.126 -0.570", "H -2.273 -2.223 0.390", "H 1.794 1.160 1.949", "H 3.247 -0.302 3.087", "H 2.646 0.711 -0.073", "H 2.440 1.287 -1.501", "H 1.232 -1.251 2.063", "H 0.038 -2.258 2.163", "H -0.179 1.677 1.390", "H -0.075 0.454 2.311", "H 0.959 -0.227 -0.888", "H 0.114 -0.985 0.220"]}, "run_times": ["search by a learned potential (OrbMol-v2) plus a model of solvation (27 atoms): 807 s on 32 vCPUs (AMD EPYC).", "convergence of saddles, with the descents to their ends, by B3LYP-D4 in C-PCM water, in PySCF, 12 runs (27 atoms): 65 to 1,023 s each on 8 vCPUs (AMD EPYC, Intel Xeon).", "relaxation of the lowest candidates by B3LYP-D4 in C-PCM water, in PySCF, 5 runs (27 atoms): 433 to 1,799 s each on 8 vCPUs (AMD EPYC, Intel Xeon).", "vibrations by B3LYP-D4 in C-PCM water, in PySCF, 6 runs (27 atoms): 656 to 1,305 s each on 16 vCPUs (AMD EPYC, Intel Xeon).", "search by a learned potential (OrbMol-v2) plus a model of solvation, 3 runs (11 to 16 atoms): 17 to 387 s each on 16 vCPUs (AMD EPYC, Intel Xeon).", "relaxation of the lowest candidates by B3LYP-D4 in C-PCM water, in PySCF, 5 runs (3 to 16 atoms): 17 to 227 s each on 4 vCPUs (AMD EPYC).", "vibrations by B3LYP-D4 in C-PCM water, in PySCF, 5 runs (3 to 16 atoms): 7 to 370 s each on 4 vCPUs (AMD EPYC).", "search by a learned potential (OrbMol-v2) plus a model of solvation, 2 runs (3 to 4 atoms): 10 to 60 s each on 4 vCPUs (AMD EPYC).", "def2-TZVPD single points in PySCF, in four functionals in SMD water, and in ωB97M-V also in C-PCM and a vacuum, 11 runs (3 to 27 atoms): 18 to 1,448 s each on 4 vCPUs (AMD EPYC, Intel Xeon)."]}